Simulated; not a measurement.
{"formula": "K3IrCl6", "space_group": "P2_1/c", "property": "refractive index and optical absorption", "method": {"name": "r²SCAN+rVV10 by independent particles, moved to HSE06's gap, without excitons, local fields, phonons or spin–orbit coupling", "program": "dft", "known_error": "In our tests on 54 crystals with direct gaps over 1.2 eV, it missed the refractive index measured below the gap by 3% on average, while Abbe numbers were about a quarter too high, and absorption near the edge was often only half the measured."}, "notes": ["If p, d or f levels of Ir form a band edge, spin–orbit coupling mixes them, which can brighten a weak or forbidden transition, though not one that parity forbids.", "If this gap lies between the filled and the empty d levels of Ir, excitations within that shell can absorb light far below it.", "The onsets share the error of HSE06's gap. We have no test on such crystals, and in our tests on nine compounds of Pd, Pt or Ir without moments, none an oxide, fluoride or chloride, HSE06 missed the measured gap by 0.3 eV on average, either way.", "Coordinates of k are in the reciprocal axes of the conventional cell.", "The remaining notes are on the crystal's structure and ground state.", "In our tests on compounds of Rh, Ir, Pd, Pt or Au with oxygen or a halogen, the gap in r²SCAN+rVV10 was typically 30 to 50% narrower than HSE06's, which may itself be too wide.", "With spin–orbit coupling a gap in r²SCAN+rVV10 is usually too narrow, so it needn't be nearer the real one than the gap without."], "caution": "Some of these results are doubtful; see the notes after them.", "values": {"refractive_index_at_long_wavelengths": 1.78, "electronic_permittivity": 3.17, "refractive_index_at_589_nm": 1.82, "refractive_index_at_589_nm_by_polarisation": {"nearly perpendicular to the ab plane": 1.81, "along b": 1.81, "at 4° from a": 1.82}, "birefringence_at_long_wavelengths": 0.011, "birefringence_at_589_nm": 0.013, "abbe_number": 30, "onset_of_direct_absorption_at_1_per_μm_eV": 3.72, "onset_above_band_gap_eV": 0.15, "onset_of_direct_absorption_at_10_per_μm_eV": 4.12, "direct_absorption_at_589_nm_per_μm": 0, "efficiency_of_an_ideal_solar_cell_0.5_μm_thick_by_direct_absorption_percent": 0.5}, "structure": {"cell": {"a": 12.433, "b": 7.405, "c": 11.755, "beta": 108.13}, "sites": [["K", "4e", 0.098, 0.0454, 0.3581], ["K", "4e", 0.3166, 0.5693, 0.2648], ["K", "4e", 0.3176, 0.0673, 0.1145], ["Ir", "2a", 0, 0, 0], ["Ir", "2d", 0.5, 0, 0.5], ["Cl", "4e", 0.0919, 0.2386, 0.6025], ["Cl", "4e", 0.1191, 0.0028, 0.8784], ["Cl", "4e", 0.124, 0.6893, 0.6419], ["Cl", "4e", 0.3504, 0.6934, 0.0053], ["Cl", "4e", 0.3586, 0.2066, 0.3965], ["Cl", "4e", 0.4999, 0.1315, 0.6827]], "relaxed_in": "r²SCAN+rVV10", "starting_structure": "a calculated one from the Materials Project"}, "ground_state": {"method": "r²SCAN+rVV10", "program": "dft", "energy_above_hull_meV_per_atom": 0, "magnetic_order": "none"}, "notes_on_the_results": {"notes": ["Every transition is moved up by 1.22 eV, which makes the least direct gap 3.57 eV, as in HSE06. That is also its band gap.", "The transition across r²SCAN+rVV10's least direct gap, at the zone-boundary point k = (0.5, 0.5, −0.5), is forbidden or nearly so: its Kane energy 2|p|²/m is under 0.01 eV. The first transition at that point whose mean Kane energy is 1 eV or more lies 2.31 eV higher.", "The polarisations' onsets lie close together: their spread, from where one reaches 1 per μm to where all do, is 0.06 eV.", "Up to 11 eV, the mean ε₂, smoothed by 0.1 eV, has peaks of 0.67 at 4.2 eV, 4.3 at 6.0 eV and 5.7 at 7.7 eV.", "Spin–orbit coupling, which is left out, narrows the least direct gap by 0.22 eV, and may move the onsets by as much.", "The remaining notes are on the crystal's structure and ground state.", "The ground state's band edges weren't searched for again with spin–orbit coupling, so its gap with that may be too wide."]}, "run_times": {"this_property": ["HSE06 single point with band energies (40 atoms, 9 k-points, bands at 7 k-points): 40 s on 32 vCPUs (AMD EPYC).", "r²SCAN+rVV10 single point with independent-particle optics (40 atoms, 16 k-points, 377 bands, k·p interpolation between the k-points): 67 s on 16 vCPUs (AMD EPYC).", "r²SCAN+rVV10 single point with independent-particle optics (40 atoms, 16 k-points, 1 k-point for the optics, 90 empty bands): 33 s on 16 vCPUs (AMD EPYC).", "Together these used 48 vCPU-minutes."]}}